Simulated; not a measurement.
{"formula": "La3AgO6", "space_group": "P2/m", "property": "electric field gradients and quadrupole couplings", "method": {"name": "r²SCAN", "program": "dft", "known_error": "In our tests on 74 crystals, 83 quadrupole couplings of various elements lay typically 10% from the measured ones, and within 25% four times in five, though small ones can be far off."}, "notes": ["The gradients are for atoms at rest. Vzz is the tensor's principal value of largest size. A coupling is the size of eQVzz/h, for the isotope's tabulated quadrupole moment Q (Stone, IAEA, INDC(NDS)-0833, 2021). A site's number counts its element's sites in the structure's order.", "The remaining notes are on the crystal's structure and ground state.", "In our tests on oxides and fluorides of Cu or Ag that is beyond divalent, the gap in r²SCAN was typically 45 to 65% narrower than HSE06's, which may itself be too wide."], "values": {"sites": {"Ag": {"Vzz_1e21_V_per_m2": 1.53, "asymmetry": 0.18}, "La1": {"Vzz_1e21_V_per_m2": -13.6, "asymmetry": 0.69, "Vzz_axis": "along a", "isotope": "139La", "quadrupole_coupling_size_MHz": 67.8, "highest_NQR_line_MHz": 13.8}, "La2": {"Vzz_1e21_V_per_m2": 9.95, "asymmetry": 0.43, "Vzz_axis": "at 38° to its shortest bond (to O)", "isotope": "139La", "quadrupole_coupling_size_MHz": 49.5, "highest_NQR_line_MHz": 10.4}, "O1": {"Vzz_1e21_V_per_m2": 1.0, "asymmetry": 0.16, "isotope": "17O", "quadrupole_coupling_size_MHz": 0.619, "highest_NQR_line_MHz": 0.185}, "O2": {"Vzz_1e21_V_per_m2": 12.3, "asymmetry": 0.17, "isotope": "17O", "quadrupole_coupling_size_MHz": 7.6, "highest_NQR_line_MHz": 2.27}}}, "structure": {"cell": {"a": 3.979, "b": 5.754, "c": 6.978, "beta": 104.16}, "sites": [["Ag", "1a", 0, 0, 0], ["La", "1c", 0, 0, 0.5], ["La", "2n", 0.3854, 0.5, 0.2258], ["O", "2l", 0.5, 0.2538, 0.5], ["O", "4o", 0.1375, 0.2487, 0.8332]], "relaxed_in": "r²SCAN", "starting_structure": "a calculated one, made by putting other elements into a structure from the Materials Project or the Crystallography Open Database and relaxing it with the learned potential PET-OMat"}, "ground_state": {"method": "r²SCAN", "program": "dft", "energy_above_hull_meV_per_atom": 0, "magnetic_order": "none"}, "notes_on_the_results": {"notes": ["The remaining notes are on the crystal's structure and ground state.", "The crystal's relaxation began in space group P-1 with 10 atoms in the primitive cell, and ended within 0.03 Å of the higher symmetry of space group P2/m."]}, "run_times": {"this_property": ["r²SCAN single point with electric field gradients (10 atoms, 256 k-points): 9 s on 16 vCPUs (AMD EPYC)."]}}